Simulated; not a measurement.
{"formula": "CrPSe", "space_group": "P2_13", "property": "band gap", "method": {"name": "HSE06, without phonons or spin–orbit coupling", "program": "dft", "known_error": "In our tests on 44 magnetic insulators of 3d metals, HSE06 missed the measured gap, mostly an edge of absorption, by 0.7 eV on average, and was usually too wide."}, "notes": ["The least direct gap is taken within one spin.", "HSE06's band edges were sought on its k-mesh, at points where the ground state's bands lie at or near their edges, and where its own levels pointed to a narrower gap. So a place that symmetry doesn't fix is usually taken from those bands, and is only rough.", "HSE06 can open a false gap in a magnetic chalcogenide, pnictide or intermetallic compound of V, Cr, Fe, Co or Ni that is really a metal, or make a real gap far too wide: in one of our tests three times the measured one.", "Coordinates of k are in the reciprocal axes of the conventional cell.", "The remaining notes are on the crystal's structure and ground state.", "r²SCAN can choose the wrong magnetic order, or give one to a crystal that really has none."], "values": {"band_gap_eV": 1.84, "gap_type": "indirect", "valence_top_at": "near k = (0.4, 0.4, 0)", "conduction_bottom_at": "near k = (0.17, 0, 0)", "least_direct_gap_eV": 2.09, "least_direct_gap_at": "near k = (0.4, 0, 0.33)"}, "structure": {"cell": {"a": 5.988}, "sites": [["Cr", "4a", 0.0115, 0.0115, 0.0115], ["P", "4a", 0.6106, 0.6106, 0.6106], ["Se", "4a", 0.3888, 0.3888, 0.3888]], "relaxed_in": "r²SCAN", "starting_structure": "a calculated one from the Alexandria database"}, "ground_state": {"method": "r²SCAN", "program": "dft", "energy_above_hull_meV_per_atom": 73, "band_gap_eV": 1.37, "magnetic_order": "ferromagnetic"}, "notes_on_the_results": {"notes": ["Both edges belong to the majority spin."]}, "run_times": {"this_property": ["HSE06 single point with band energies (12 atoms, 32 k-points, bands at 4 k-points, spin-polarised): 27 s on 16 vCPUs (AMD EPYC).", "PBEsol+U single point (12 atoms, 3×3×3 k-mesh, spin-polarised): 7 s on 4 vCPUs (Intel Xeon).", "HSE06 single point (12 atoms, 32 k-points, spin-polarised): 22 s on 16 vCPUs (AMD EPYC).", "Together these used 14 vCPU-minutes."]}}